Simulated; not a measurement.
{"formula": "YIrO4", "space_group": "P2_1/c", "property": "surface energy and band edges", "of": {"face": "(1 0 -1)", "termination": "half a plane of O, with half a plane of O at 0.74 Å and O at 0.99 Å beneath it as cut"}, "method": {"name": "r²SCAN on a slab, with HSE06 for the band edges that are marked so", "program": "dft", "known_error": "Magnets with a gap are untested, and on ten faces of other crystals ionisation energies were on average 0.8 eV too low in r²SCAN and 0.4 eV off in HSE06, and up to 1.7 and 1.1 too low."}, "notes": ["The band edges given are the crystal's own.", "The surface stress is rough: in our test on one face of a metal, it went from 0.8 to 1.9 N/m with the mesh and the thickness.", "The moments are sizes, for each element's outermost atoms, however deep those lie. Each is within a sphere whose radius is about 0.4 of its atom's shortest bond, so a change in that bond at the face changes the value by that alone.", "The cut isn't flat, but goes round some atoms.", "The cut breaks 15.5 Y–O (2.23 to 2.54 Å) and 3.9 Ir–O (1.97 Å) bonds per nm², for the two new faces together.", "The slab's atoms weren't shaken in DFT, so any distortion that orders the orbitals at the face may have been missed. In our tests with a U on six faces whose ions have a choice of orbitals, shaking lowered two surface energies, by 12 and 23%.", "The slab is bare and stoichiometric. A learned potential (PET-OMat) chose its cut and starting positions, from which r²SCAN relaxed it, with its middle held. A reconstruction may have been missed.", "The remaining notes are on the crystal's structure and ground state.", "The ground state's two gaps alone don't show whether spin–orbit coupling has inverted the bands.", "The magnetic orders were compared without spin–orbit coupling, which is strong on Ir, and can change which is lowest.", "r²SCAN can choose the wrong magnetic order, or give one to a crystal that really has none."], "caution": "Some of these results are doubtful; see the notes after them.", "structure": {"cell": {"a": 7.524, "b": 5.334, "c": 7.335, "beta": 98.94}, "sites": [["Y", "4e", 0.1523, 0.2205, 0.392], ["Ir", "4e", 0.338, 0.7292, 0.1995], ["O", "4e", 0.1121, 0.5257, 0.1764], ["O", "4e", 0.1873, 0.0122, 0.1205], ["O", "4e", 0.3328, 0.6228, 0.9445], ["O", "4e", 0.4399, 0.0976, 0.8049]], "relaxed_in": "r²SCAN", "starting_structure": "a calculated one from the Alexandria database", "slab": {"atoms": 72, "thickness_A": 16.9, "surface_cell": {"a": 5.33, "b": 9.66, "gamma": 90.0}}}, "values": {"surface_energy_J_per_m2": 1.66, "ionisation_energy_eV": 5.68, "electron_affinity_eV": 5.5, "ionisation_energy_hse06_eV": 6.15, "electron_affinity_hse06_eV": 4.96, "work_function_eV": 5.53, "gap_at_face_eV": 0.0, "tensile_surface_stress_averaged_over_directions_N_per_m": 0.9, "outer_atoms_move_out_from_slab_middle_A": {"O": -0.32}, "moment_within_spheres_of_topmost_atoms_μB": {"Ir": 0.51}, "their_moment_within_spheres_in_the_crystal_μB": {"Ir": 0.71}}, "ground_state": {"method": "r²SCAN", "program": "dft", "energy_above_hull_meV_per_atom": 11, "magnetic_order": "antiferromagnetic"}, "notes_on_the_results": {"notes": ["Those differ slightly, which adds to the error of any difference between the runs, and can by itself fail a check.", "The slab was started in the crystal's magnetic order, and no other was tried, but the spins of some Ir atoms near a face turned over.", "The slab has next to no gap. That may be because its faces have states of their own, but also because its d or f electrons have filled other orbitals than in the crystal, so all its values are doubtful.", "HSE06 was run on a mesh that is coarse for a slab with no gap, so its band edges are less sure.", "The surface stress isn't converged with thickness: a thinner slab gives 0.6 N/m.", "The values leave out spin–orbit coupling, which takes the crystal's gap from 0.18 to 0.10 eV, and can move both band edges. If it inverts the bands, the real face may have states that cross the gap.", "Another cut of this face gives 1.66 J/m².", "The remaining notes are on the crystal's structure and ground state.", "Without a U, the gap in r²SCAN of a compound with moments on an open d shell can be several times too narrow.", "By the formula's charges, its Ir has four 5d electrons, and in an octahedron spin–orbit coupling usually leaves such an ion with no moment (J = 0). So the real crystal may well have no moments on Ir, and no order of them. In our tests K₂OsBr₆ and Ba₂YIrO₆ kept their moments even with the coupling, though both are really non-magnetic (Warzanowski et al., doi:10.1103/PhysRevB.108.125120, 2023; and Hammerath et al., arXiv:1707.06027, 2017)."]}, "run_times": {"this_property": ["The learned potential PET-OMat, first guess at the structure, which DFT may not use (24 atoms): 9 s on 4 vCPUs (Intel Xeon).", "The learned potential PET-OMat, screening and relaxations of candidate slabs, 4 runs: from 3.5 min (at most 96 atoms, 1 face) to 8.2 min (at most 96 atoms, 13 faces) on 16 vCPUs, summing to 21 min.", "r²SCAN relaxation in a fixed cell, 7 runs (15 k-points, spin-polarised, cell with vacuum): from 53 s (48 atoms, 5 steps) to 4.9 min (72 atoms, 9 steps) on 16 vCPUs, summing to 18 min.", "r²SCAN single point, 15 runs (spin-polarised): from 19 s (48 atoms, 6 k-points, cell with vacuum) to 3.6 min (72 atoms, 18 k-points, cell with vacuum) on 16 vCPUs (AMD EPYC), summing to 19 min.", "r²SCAN single point with band energies, 5 runs (spin-polarised): from 19 s (24 atoms, 64 k-points, bands at 1 k-point) to 4.5 min (72 atoms, 18 k-points, bands at 22 k-points, cell with vacuum) on 16 vCPUs (AMD EPYC), summing to 16 min.", "r²SCAN single point with band energies (24 atoms, 24 k-points, bands at 1 k-point, spin-polarised): 22 s on 4 vCPUs (AMD EPYC).", "HSE06 single point with band energies (24 atoms, 24 k-points, bands at 4 k-points, spin-polarised): 1.7 min on 16 vCPUs (AMD EPYC).", "HSE06 single point, 4 runs (48 atoms, spin-polarised, cell with vacuum): from 3.4 min (6 k-points) to 4.3 min (9 k-points) on 16 vCPUs (AMD EPYC), summing to 15 min.", "r²SCAN relaxation in a fixed cell, with its SCF unconverged (48 atoms, 15 k-points, spin-polarised, cell with vacuum): 10 min on 16 vCPUs (AMD EPYC).", "r²SCAN relaxation in a fixed cell (48 atoms, 15 k-points, spin-polarised, cell with vacuum, 14 steps): 59 min on 32 vCPUs (AMD EPYC).", "Together these used 58 vCPU-hours.", "These runs were for 4 cuts of its faces together."]}}